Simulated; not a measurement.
{"fragment": "Cl", "formula": "Cl", "face": "tetragonal MoSi₂(112)", "about": "Part of a network of reactions for the thermal atomic layer deposition of MoSi2 on itself. The slab was cut from the crystal at rev-vdW-DF2's lattice (a = 3.215, c = 7.867 Å), and is 8.3 Å thick, with its lowest 57% of atoms held and Si outermost. In rev-vdW-DF2 it had the lowest surface energy of 19 endings of 9 low-index faces that aren't polar, each in its smallest cell, at chemical potentials midway between those of the film's equilibria with its two neighbouring solids. In rev-vdW-DF2's tests of this slab with Cl, CO and an adatom, a finer k-mesh than the energies' moved an energy of adsorption by up to 0.02 eV (1.8%), a wider cell (where the site was the same) by 0.03 eV (2.3%), and more held layers by 0.09 eV (7.4%), where the percentages are of those energies' mean size. Its outer atoms shift off their symmetric places, in patterns that lie within 0.02 eV a cell of one another. The film is taken to be this form of the crystal, though it may grow in another, or be amorphous.", "method": "Plane-wave PAW DFT. rev-vdW-DF2 made the structures and vibrations, from starts that learned potentials proposed, and r²SCAN+rVV10, optB88-vdW and RPBE are single points on those structures. optB88-vdW is close kin to rev-vdW-DF2, so their agreement shows little, and RPBE has no dispersion, so it binds large fragments too weakly. A star marks what is adsorbed. Each fragment is alone in its cell on a clean face, where a film that grows is crowded and rough. Energies are electronic, with no zero-point energy unless they say so. The slab is Mo24Si60, with its lowest 48 atoms held, in a cell of 1.24 nm² by 22.5 Å, with a dipole correction. Its k-mesh is 2×2 shifted for structures and 3×3 for energies, which are extrapolated from a Gaussian smearing of 0.2 eV. Each energy had a search for lower electronic states. rev-vdW-DF2's also tested for a magnet, and the other methods have spin only where it found one. Free molecules and solids were relaxed in rev-vdW-DF2 too, in cells and meshes of their own, and each method has one cutoff for them and the slab. Atoms count as bonded within 1.22 times the sum of their covalent radii plus 0.1 Å, and hollows of different stacking aren't told apart. Wavenumbers are with the slab held still, so by the reduced mass the stretch of a bond to one of its atoms is too low, by up to about half where that atom is much the lighter.", "search": "The learned potential PET-MAD relaxed 32 starts, which were made by docking it at random sites. Another learned potential relaxed 48 more starts. DFT relaxed 2 of the proposed structures.", "known_errors": ["Against 9 binding energies of H, O and small molecules on Ru, Rh and Ir, derived from measurements, the mean absolute error was 0.33 eV (29% of the mean size) in rev-vdW-DF2, 0.49 (43%) in r²SCAN+rVV10, 0.33 (29%) in optB88-vdW and 0.29 (25%) in RPBE. In rev-vdW-DF2, all of them were too strong. RPBE's error is mostly that of NH₃ and two alkanes, which it binds too weakly or not at all. In rev-vdW-DF2, 7 differences between them of over 0.2 eV (0.61 on average) were 25% off, and 100% had the right sign. So rev-vdW-DF2 missed our pass mark (0.2 eV and 25%, with differences under 50% off and 85% right in sign). Trends between faces are barely tested. No measured case had a halogen, a precursor or a large ligand, or was on Mo or a compound.", "A random 75 early fragments were searched again, about three times as hard and from another seed. In rev-vdW-DF2 that found a state over 0.1 eV lower (3% of a mean formation energy) in 6 of them, by at most 0.8 eV. The larger ones among them had had about 50 to 65 starts on PET-MAD, where later ones have 112."], "adsorption_energy_eV": {"reaction": "Cl(g) → Cl*", "unpaired_electrons_in_the_gas": 1, "rev-vdW-DF2": -3.78, "r²SCAN+rVV10": -3.88, "optB88-vdW": -3.77, "RPBE": -3.45, "range": "0.43 eV, 12% of their mean size (0.11 eV without RPBE)", "signs": "agree"}, "formation_energy_eV": {"reaction": "HCl(g) → Cl* + 0.5 H2(g)", "rev-vdW-DF2": -1.5, "r²SCAN+rVV10": -1.61, "optB88-vdW": -1.56, "RPBE": -1.25, "range": "0.36 eV, 24% of their mean size (0.11 eV without RPBE)", "signs": "agree"}, "desorption": {"about": "Whole, by detailed balance with an ideal gas, assuming that every collision sticks with no barrier, on 15 sites a nm². It may react sooner. The adsorbate's atoms vibrate harmonically on a rigid slab, with imaginary modes and those under 50 cm⁻¹ raised to that, which understates the entropy of what is loosely bound.", "°C": [200, 300, 400], "rev-vdW-DF2_zero_point_change_on_adsorbing_eV": 0.03, "free_energy_of_adsorption_at_10_Pa_eV": {"rev-vdW-DF2": [-2.8, -2.6, -2.4], "r²SCAN+rVV10": [-2.9, -2.7, -2.5], "optB88-vdW": [-2.79, -2.59, -2.39], "RPBE": [-2.48, -2.27, -2.07]}, "log10_rate_constant_per_s": {"rev-vdW-DF2": [-25.7, -18.8, -13.9], "r²SCAN+rVV10": [-26.7, -19.6, -14.6], "optB88-vdW": [-25.6, -18.7, -13.8], "RPBE": [-22.2, -15.9, -11.5], "range": [4.5, 3.7, 3.1], "range_without_RPBE": [1.1, 0.9, 0.8]}}, "in_rev-vdW-DF2": {"bonded": "Cl to 1 Si", "bonds_to_the_slab_Å": {"Cl1–Si(s)": [2.11]}, "bader_charge_e": -0.74, "work_function_eV": {"clean": 4.58, "with_it": 4.85}, "largest_move_of_a_slab_atom_Å": 0.12, "wavenumbers_cm-1": "70 77 313", "poses_and_their_eV_above_it_on_the_structures_mesh": [["Cl to 1 Si", 0.0], ["Cl to 1 Si", 0.65]], "structure_Å": "Cl1 0.00 0.00 2.23; Si(s) 0.04 -0.06 0.12"}, "run_times": ["a search for a fragment's poses with the learned potential PET-MAD (85 atoms): 50 s on 16 vCPUs (AMD EPYC).", "relaxations with a learned potential, and not DFT (85 atoms): 4 s on one shared H100.", "rev-vdW-DF2 relaxation of a slab, 3 runs (84 to 85 atoms): 23 to 79 s each on 16 vCPUs (AMD EPYC).", "rev-vdW-DF2 single point on a slab, with a search for lower electronic states, 3 runs (84 to 85 atoms): 14 to 214 s each on 16 vCPUs (AMD EPYC).", "r²SCAN+rVV10 single point on a slab, with a search for lower electronic states, 2 runs (84 to 85 atoms): 67 to 141 s each on 16 vCPUs (AMD EPYC).", "optB88-vdW single point on a slab, with a search for lower electronic states, 2 runs (84 to 85 atoms): 36 to 40 s each on 16 vCPUs (AMD EPYC).", "RPBE single point on a slab, with a search for lower electronic states, 2 runs (84 to 85 atoms): 15 to 41 s each on 16 vCPUs (AMD EPYC).", "rev-vdW-DF2 force constants of an adsorbate by finite differences in the DFT code (85 atoms): 69 s on 16 vCPUs (AMD EPYC)."]}